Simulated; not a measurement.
{"formula": "SrBiCuOSe2", "space_group": "P2_1/m", "property": "Bader charges", "method": {"name": "r²SCAN, with Bader's analysis of the density", "program": "our DFT code", "known_error": "In our tests on over 100 crystals, our DFT code's and VASP's mean charges of an element differed by 0.01 e in the median, and by about 0.3 e at most, in perchlorates, where our DFT code's match a calculation with all the electrons."}, "notes": ["A Bader charge is not an oxidation state: in a salt it's usually smaller, and in an alloy it also counts how the atoms share the space.", "Our own script averages the atoms' charges, and gives any maximum of the density on a bond between two like atoms of a non-metal or metalloid to those atoms.", "The values leave out spin–orbit coupling.", "The remaining notes are on the crystal's structure and ground state.", "r²SCAN puts Cu's and Ag's filled d levels too high, so such a compound's gap is typically 0.6 to 1.1 eV too narrow, and can close.", "With spin–orbit coupling a gap in r²SCAN is usually too narrow, so it needn't be nearer the real one than the gap without."], "structure": {"cell": {"a": 7.664, "b": 4.055, "c": 9.259, "beta": 113.89}, "sites": [["Sr", "2e", 0.1496, 0.25, 0.4122], ["Bi", "2e", 0.6108, 0.25, 0.2031], ["Cu", "2e", 0.8705, 0.25, 0.9679], ["O", "2e", 0.8295, 0.25, 0.4267], ["Se", "2e", 0.131, 0.25, 0.8724], ["Se", "2e", 0.5878, 0.25, 0.71]], "relaxed_in": "r²SCAN", "starting_structure": "a calculated one from the Open Quantum Materials Database"}, "values": {"mean_charges_e": {"Sr": 1.59, "Bi": 1.33, "Cu": 0.37, "O": -1.33, "Se": -0.98}, "mean_basin_volumes_Å3": {"Sr": 18.2, "Bi": 23.1, "Cu": 14.3, "O": 15.5, "Se": 30.2}}, "ground_state": {"method": "r²SCAN", "program": "our DFT code", "energy_above_hull_meV_per_atom": 3, "magnetic_order": "none"}, "run_times": {"this_property": ["Our DFT code, r²SCAN single point with Bader charges (12 atoms, 144 k-points): 32 s on 4 vCPUs (AMD EPYC)."]}}